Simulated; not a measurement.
{"formula": "Sm3Ga5O12", "space_group": "Ia-3d", "property": "phonon spectrum", "method": {"name": "harmonic phonons by finite displacements in r²SCAN", "program": "Our DFT code for the forces and phonopy 4.13 for the interpolation, with our own scripts for the force constants and sums", "known_error": "In our tests of r²SCAN on insulators without moments, the highest optical frequency at Γ, without any longitudinal shift, was typically 1.3% from the measured one (91 crystals) and the entropy at 298 K 1.2% (62), with nine in ten within about 6 and 4%, but one soft polar mode was 30% too low."}, "notes": ["The force constants are from frozen waves at 2 distinct wavevectors, on a superlattice that is at least 12 Å across.", "The LO–TO splitting is from Born charges and ε∞ found by perturbation theory in our DFT code with r²SCAN.", "The sums over the modes are given whether or not the crystal survives to each temperature, and leave out anharmonicity and thermal expansion.", "The sums also lack the part of the 4f electrons that are held in the core.", "An instability between the calculated wavevectors could be missed, as could a weak one to a uniform strain.", "The Debye temperature is that of a Debye spectrum with the same mean frequency, and can lie far from the usual one, which rests on the sound waves.", "The dispersion's lines are in the reciprocal axes of the conventional cell, and run from Γ up to the wave that doubles the primitive cell. A point with * is interpolated, which is least sure for the lowest branches, and can make a real mode imaginary. At ζ = 0 the longitudinal modes have their shift for that direction. Only the lowest and the highest modes are listed, and … stands for the rest.", "Our tests of these vibrations against measurement had no crystal with a partly filled 4f shell in the core.", "The remaining notes are on the crystal's structure and ground state.", "Sm is calculated as trivalent, with its 4f electrons held in the core, so their moment and levels are left out. Its PAW file is pslibrary's, regenerated with an added f projector that was set by agreement with VASP.", "Sm's empty 4f level may really lie below the conduction band, and narrow the gap.", "The gap in r²SCAN is usually too narrow, unless a real 4f level lies inside it."], "values": {"has_imaginary_modes": false, "highest_frequency_cm-1": 729, "optical_frequencies_at_gamma_cm-1": [86, 86, 86, 92, 92, 92, 103, 103, 103, 105, 105, 105, 108, 108, 108, 111, 111, 111, 113, 113, 118, 118, 118, 119, 122, 128, 128, 128, 142, 142, 144, 144, 144, 147, 147, 147, 148, 148, 148, 159, 159, 159, 160, 160, 160, 167, 167, 171, 171, 171, 180, 180, 180, 183, 183, 183, 192, 192, 192, 195, 195, 195, 212, 217, 223, 223, 224, 224, 224, 226, 226, 226, 233, 233, 233, 238, 238, 238, 248, 248, 248, 253, 253, 253, 253, 261, 261, 269, 269, 272, 274, 274, 274, 286, 286, 286, 288, 288, 288, 302, 302, 316, 316, 316, 316, 318, 318, 318, 319, 327, 327, 327, 334, 334, 334, 337, 337, 340, 340, 340, 343, 343, 343, 352, 352, 352, 354, 354, 354, 355, 361, 361, 361, 364, 364, 364, 368, 368, 368, 371, 371, 371, 378, 378, 378, 391, 396, 396, 397, 397, 397, 412, 412, 412, 414, 414, 417, 417, 417, 443, 461, 461, 461, 461, 461, 466, 466, 466, 470, 470, 470, 482, 482, 484, 484, 484, 486, 486, 486, 498, 498, 498, 501, 501, 501, 508, 508, 522, 543, 555, 555, 555, 570, 570, 570, 575, 575, 575, 580, 580, 580, 590, 590, 590, 601, 601, 601, 615, 615, 621, 621, 638, 638, 638, 650, 650, 650, 663, 663, 663, 669, 669, 688, 688, 705, 705, 705, 705, 705, 705, 706, 713, 724, 727, 727, 727, 729], "frequencies_at_zone_boundary_cm-1": {"H": [80, 80, 80, 80, 80, 80, 82, 82, 82, 82, 82, 82, 110, 110, 110, 110, 110, 110, 110, 110, 110, 110, 123, 123, 123, 123, 136, 136, 136, 136, 136, 136, 141, 141, 141, 141, 141, 141, 148, 148, 148, 148, 148, 148, 160, 160, 162, 162, 171, 171, 171, 171, 178, 178, 178, 178, 178, 178, 185, 185, 185, 185, 185, 185, 197, 197, 222, 222, 222, 222, 222, 222, 231, 231, 233, 233, 233, 233, 233, 233, 247, 247, 247, 247, 257, 257, 257, 257, 257, 257, 279, 279, 279, 279, 279, 279, 294, 294, 301, 301, 301, 301, 301, 301, 318, 318, 318, 318, 318, 318, 326, 326, 326, 326, 334, 334, 334, 334, 334, 334, 336, 336, 336, 336, 349, 349, 349, 349, 349, 349, 354, 354, 354, 354, 354, 354, 359, 359, 366, 366, 366, 366, 366, 366, 368, 368, 387, 387, 387, 387, 390, 390, 390, 390, 390, 390, 442, 442, 442, 442, 442, 442, 453, 453, 453, 453, 453, 453, 472, 472, 472, 472, 484, 484, 484, 484, 484, 484, 491, 491, 491, 491, 491, 491, 498, 498, 512, 512, 512, 512, 512, 512, 554, 554, 554, 554, 571, 571, 571, 571, 593, 593, 593, 593, 593, 593, 595, 595, 595, 595, 595, 595, 643, 643, 643, 643, 643, 643, 653, 653, 685, 685, 685, 685, 685, 685, 697, 697, 697, 697, 697, 697, 702, 702, 724, 724, 724, 724, 724, 724]}, "dispersion_cm-1": {"(ζ, 0, 0)": {"ζ = 0": [0, 0, 0, 86, 86, 86, 92, 92, 92, 103, 103, 103, 105, 105, 105, 108, 108, 108, 111, 111, 112, 113, 113, 118, 118, 119, 120, 122, 128, 128, 128, "…", 706, 713, 724, 727, 727, 727, 729], "ζ = 1/2*": [46, 46, 82, 83, 86, 86, 88, 88, 88, 91, 96, 99, 99, 103, 103, 106, 108, 109, 109, 111, 117, 117, "…", 719, 722, 725, 725, 727, 728], "ζ = 1": [80, 80, 80, 80, 80, 80, 82, 82, 82, 82, 82, 82, 110, 110, 110, 110, 110, 110, 110, 110, 110, 110, 123, 123, 123, 123, 136, 136, 136, 136, 136, 136, 141, 141, 141, 141, 141, 141, 148, 148, 148, 148, 148, 148, 160, 160, 162, 162, 171, 171, 171, 171, 178, 178, 178, 178, 178, 178, 185, 185, 185, 185, 185, 185, 197, 197, "…", 653, 653, 685, 685, 685, 685, 685, 685, 697, 697, 697, 697, 697, 697, 702, 702, 724, 724, 724, 724, 724, 724]}, "(ζ, ζ, 0)": {"ζ = 0": [0, 0, 0, 86, 86, 86, 92, 92, 92, 103, 103, 103, 105, 105, 105, 108, 108, 108, 111, 111, 112, 113, 113, 118, 118, 119, 120, 122, 128, 128, 128, "…", 706, 713, 724, 727, 727, 727, 729], "ζ = 1/4*": [33, 35, 60, 82, 85, 88, 89, 90, 94, 97, 99, 101, 103, 103, 104, "…", 723, 725, 726, 728, 729], "ζ = 1/2*": [62, 62, 65, 65, 89, 89, 90, 90, 97, 97, 100, 100, 101, 101, 104, 104, 111, 111, 114, 114, 116, 116, 118, 118, 123, 123, 126, 126, 131, 131, "…", 701, 701, 711, 711, 722, 722, 723, 723, 729, 729]}, "(ζ, ζ, ζ)": {"ζ = 0": [0, 0, 0, 86, 86, 86, 92, 92, 92, 103, 103, 103, 105, 105, 105, 108, 108, 108, 111, 111, 112, 113, 113, 118, 118, 119, 120, 122, 128, 128, 128, "…", 706, 713, 724, 727, 727, 727, 729], "ζ = 1/2*": [73, 73, 73, 73, 81, 81, 81, 81, 100, 100, 100, 100, 101, 101, 101, 101, 113, 113, 113, 113, 122, 122, 122, 122, 126, 126, 126, 126, 133, 133, 133, 133, 139, 139, 139, 139, 142, 142, 142, 142, 146, 146, 146, 146, 158, 158, 158, 158, 164, 164, 164, 164, 167, 167, 167, 167, 184, 184, 184, 184, "…", 678, 678, 678, 678, 679, 679, 679, 679, 697, 697, 697, 697, 717, 717, 717, 717, 727, 727, 727, 727], "ζ = 1": [80, 80, 80, 80, 80, 80, 82, 82, 82, 82, 82, 82, 110, 110, 110, 110, 110, 110, 110, 110, 110, 110, 123, 123, 123, 123, 136, 136, 136, 136, 136, 136, 141, 141, 141, 141, 141, 141, 148, 148, 148, 148, 148, 148, 160, 160, 162, 162, 171, 171, 171, 171, 178, 178, 178, 178, 178, 178, 185, 185, 185, 185, 185, 185, 197, 197, "…", 653, 653, 685, 685, 685, 685, 685, 685, 697, 697, 697, 697, 697, 697, 702, 702, 724, 724, 724, 724, 724, 724]}}, "density_of_states": {"bin_width_cm-1": 40, "percent_of_modes": [0, 2, 8, 10, 7, 7, 6, 6, 10, 8, 3, 5, 8, 1, 6, 3, 3, 5, 2]}, "mean_frequency_cm-1": 355, "mean_frequency_by_element_cm-1": {"Sm": 144, "Ga": 245, "O": 453}, "debye_temperature_of_the_mean_frequency_K": 680, "widest_gap_cm-1": 11, "branch_groups": [{"branches": 192, "range_cm-1": [0, 543], "kinetic_energy_percent": {"O": 52, "Ga": 29, "Sm": 19}}, {"branches": 48, "range_cm-1": [554, 729], "kinetic_energy_percent": {"O": 91}}], "zero_point_energy_meV_per_atom": 66.0, "vibrational_free_energy_meV_per_atom": {"50 K": 66, "100 K": 64, "200 K": 56, "298 K": 40, "600 K": -45, "1000 K": -213}, "vibrational_entropy_J_per_K_mol_atoms": {"50 K": 1.0, "100 K": 4.3, "200 K": 12.1, "298 K": 19.0, "600 K": 34.1, "1000 K": 46.2}, "isochoric_heat_capacity_J_per_K_mol_atoms": {"50 K": 2.6, "100 K": 7.6, "200 K": 15.2, "298 K": 19.2, "600 K": 23.2, "1000 K": 24.3}, "isochoric_specific_heat_at_298_K_J_per_g_K": 0.387, "mean_on_site_force_constant_N_per_m": {"Sm": 231, "Ga": 320, "O": 215}, "rms_displacement_along_one_axis_at_298_K_Å": {"Sm": 0.062, "Ga": 0.062, "O": 0.071}, "rms_displacement_along_one_axis_at_0_K_Å": {"Sm": 0.03, "Ga": 0.035, "O": 0.052}}, "measured": ["Measured: Debye temperature 512 K (garnet, from elastic constants)."], "structure": {"cell": {"a": 12.428}, "sites": [["Sm", "24c", 0.125, 0, 0.25], ["Ga", "16a", 0, 0, 0], ["Ga", "24d", 0.375, 0, 0.25], ["O", "96h", 0.0293, 0.0533, 0.6489]], "relaxed_in": "r²SCAN", "starting_structure": "a calculated one from the Materials Project"}, "ground_state": {"method": "r²SCAN", "program": "our DFT code", "energy_above_hull_meV_per_atom": 0, "magnetic_order_without_4f_moments": "none"}, "notes_on_the_results": {"notes": ["The optical frequencies at Γ are without the shift of the longitudinal modes, which takes none above the highest.", "The zone's boundary is listed only where a wave doubles the cell. The softest mode there has 58% of its kinetic energy on Sm, 29% on Ga and 13% on O. Sm moves furthest."]}, "run_times": {"this_property": ["Our DFT code, r²SCAN single point (80 atoms, 16 k-points): 52 s on 4 vCPUs (AMD EPYC).", "Our DFT code, r²SCAN single point, 18 runs: from 29 s (80 atoms, 16 k-points) to 4.3 min (160 atoms, 2×2×2 k-mesh) on 16 vCPUs, summing to 32 min.", "Our DFT code, r²SCAN DFPT permittivity and Born charges with their ground state (80 atoms, 3×3×3 k-mesh): 5.4 min on 16 vCPUs (AMD EPYC).", "phonopy, phonon spectrum and thermal properties from given force constants (80 atoms): 11 s on 4 vCPUs (AMD EPYC).", "phonopy, phonon density of states from given force constants (80 atoms): 4 s on 4 vCPUs (AMD EPYC).", "phonopy, phonon dispersion from given force constants (80 atoms): 3 s on 4 vCPUs (AMD EPYC).", "Together these used 10 vCPU-hours."]}}